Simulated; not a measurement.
{"formula": "CeBr2Cl", "space_group": "Cmcm", "property": "effective masses", "method": {"name": "r²SCAN+rVV10 without spin–orbit coupling or phonons, as the bare bands' conductivity masses, averaged over each edge's carriers at 300 K", "program": "The DFT code and BoltzTraP2 26.3.1"}, "notes": ["The layers lie in the ac plane.", "A carrier's mass is the harmonic mean over directions.", "The distance to the next band is the least at one k-point, among the states within 0.1 eV of the edge.", "The masses are averaged over magnetic domains.", "The moments are held in their order, which a real crystal may have lost at 300 K. Another order, even of nearly the same energy, can halve or double a heavy mass.", "Values are capped at 50 mₑ. A heavier mass is only rough, and the interpolation's noise can make it far too light.", "The remaining notes are on the crystal's structure and ground state.", "r²SCAN leaves the 4f electron of trivalent Ce at the Fermi level, which can make an insulator a metal. A partly filled 4f shell has several states in r²SCAN, and a calculation can end in one that is up to 0.1 eV per atom above the lowest.", "r²SCAN+rVV10 can choose the wrong magnetic order, or give one to a crystal that really has none."], "caution": "Some of these results are doubtful; see the notes after them.", "structure": {"cell": {"a": 4.114, "b": 12.415, "c": 9.147}, "sites": [["Ce", "4c", 0, 0.2407, 0.25], ["Br", "8f", 0, 0.1402, 0.564], ["Cl", "4c", 0, 0.5904, 0.25]], "relaxed_in": "r²SCAN+rVV10", "starting_structure": "a calculated one from the Open Quantum Materials Database"}, "values": {"electron_mass_mₑ": "over 50", "electron_masses_by_direction_mₑ": {"along c": "over 50", "along a": "over 50", "along b": "over 50"}, "electron_mass_within_layers_mₑ": "over 50", "electron_density_of_states_mass_mₑ": 37, "effective_density_of_conduction_states_at_300_K_per_cm3": 5.7e+21, "distance_to_the_next_conduction_band_of_its_spin_eV": 0.0, "hole_mass_mₑ": "over 50", "hole_masses_by_direction_mₑ": {"along a": "over 50", "along c": "over 50", "along b": "over 50"}, "hole_mass_within_layers_mₑ": "over 50", "hole_density_of_states_mass_mₑ": 38, "effective_density_of_valence_states_at_300_K_per_cm3": 6e+21, "distance_to_the_next_valence_band_of_its_spin_eV": 0.0}, "ground_state": {"method": "r²SCAN+rVV10", "program": "dft", "energy_above_hull_meV_per_atom": 19, "magnetic_order": "antiferromagnetic"}, "notes_on_the_results": {"notes": ["Electrons: 71 mₑ along c, 180 along a and 680 along b, with a harmonic mean of 140. Within the layers the mass runs from 71 mₑ along c to 180 along a, with a harmonic mean of 100. Their density-of-states mass, with all bands and valleys, is 37.1 mₑ. At the edge's own wavevector, the next band of its spin lies 0.03 eV higher. Among the states within 0.1 eV of the edge, that vertical distance falls to zero.", "Holes: 460 mₑ along a, 1300 along c and 1300 along b, with a harmonic mean of 800. Within the layers the mass runs from 460 mₑ along a to 1300 along c, with a harmonic mean of 670. Their density-of-states mass, with all bands and valleys, is 38.3 mₑ. At the edge's own wavevector, the next band of its spin lies 0.01 eV lower. Among the states within 0.1 eV of the edge, that vertical distance falls to zero.", "The gap of these bands, 1.03 eV, is well under HSE06's, 4.21, so their edges may be other states than the real ones, or have other shapes.", "The conduction band may be cerium's 4f, which r²SCAN misplaces.", "The magnetic cell is twice as large as the crystal's primitive cell. That folds the bands, so the next band can be the same one, brought from another wavevector.", "The interpolation failed our checks on a uniform k-mesh of 120 points, so these masses are from one of 336, with any finer points near the band edges.", "A check of the slopes at some points suggests that the interpolation makes the electrons about 11% too heavy.", "The remaining notes are on the crystal's structure and ground state.", "The crystal lies 19 meV per atom above another structure of this formula, one from OQMD in space group P2_1/m.", "Beside the open 4f shell of trivalent Ce, the gap in r²SCAN+rVV10 usually opens at the 4f levels, and one of this size was typically a third of HSE06's in our tests."], "on_the_method": {"known_error": "We have no test on magnets or on bands as narrow as its electrons' and holes', whose masses depend strongly on the functional, and whose real carriers often hop as small polarons."}}, "run_times": {"this_property": ["r²SCAN+rVV10 single point with band energies, 10 runs (16 atoms, 96 k-points, spin-polarised): from 28 s (bands at 1 k-point) to 3.0 min (bands at 320 k-points) on 16 vCPUs (Intel Xeon), summing to 16 min.", "BoltzTraP2, band interpolation and Boltzmann transport, 2 runs (16 atoms, 16 bands): 7 s (386 irreducible k-points) and 11 s (62 irreducible k-points) on 4 vCPUs (Intel Xeon).", "Together these used 4.2 vCPU-hours."]}}